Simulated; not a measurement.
{"formula": "Ag4TiTe4", "space_group": "I-42m", "property": "band gap under pressure", "method": {"name": "r²SCAN+rVV10, from cells of slightly less and more volume with the shape and atoms relaxed, at 0 K", "program": "dft", "known_error": "In our tests of r²SCAN on nine mostly stiff crystals without moments, the gap's dE/d ln V was on average 1.0 eV from the measured one and its dE/dP 7 meV per GPa, though a soft crystal's error per GPa can be many times that."}, "notes": ["The slopes leave out spin–orbit coupling, which can change them.", "The remaining notes are on the crystal's structure and ground state.", "r²SCAN+rVV10 puts Cu's and Ag's filled d levels too high, so such a compound's gap is typically 0.6 to 1.1 eV too narrow, and can close.", "With spin–orbit coupling a gap in r²SCAN+rVV10 is usually too narrow, so it needn't be nearer the real one than the gap without."], "caution": "Some of these results are doubtful; see the notes after them.", "structure": {"cell": {"a": 6.408, "c": 12.61}, "sites": [["Ag", "4c", 0, 0.5, 0], ["Ag", "4e", 0, 0, 0.2505], ["Ti", "2a", 0, 0, 0], ["Te", "8i", 0.2428, 0.2428, 0.1226]], "relaxed_in": "r²SCAN+rVV10", "starting_structure": "a calculated one, made by putting other elements into a structure from the Materials Project or the Crystallography Open Database and relaxing it with the learned potential PET-OMat"}, "values": {"gap_slope_with_pressure_meV_per_GPa": -4.4, "gap_slope_with_log_volume_eV": 0.2, "least_direct_gap_slope_with_log_volume_eV": -0.66, "hydrostatic_bulk_modulus_GPa": 45.3}, "ground_state": {"method": "r²SCAN+rVV10", "program": "dft", "energy_above_hull_meV_per_atom": 52, "band_gap_eV": 1.12, "band_gap_with_spin_orbit_eV": 1.02, "magnetic_order": "none"}, "notes_on_the_results": {"notes": ["With 2% less and more volume (steps of 0.02 in ln V), and the shape and atoms relaxed, the pressure changes by +0.96 and −0.85 GPa, which is a bulk modulus of 45.3 GPa. Each 1% of volume changes a by 0.35% and c by 0.31%.", "The r²SCAN+rVV10 gap changes by −2 meV when squeezed and by +6 meV when stretched, so dE/d ln V is 0.20 eV and dE/dP is −4.4 meV per GPa. The two sides differ, so that slope is rough.", "The least direct gap changes by +15 meV when squeezed and by −11 meV when stretched, so its dE/d ln V is −0.66 eV and its dE/dP is 14.6 meV per GPa.", "A slope of under 1 eV in the volume is within the method's error, so even its sign is unsure."]}, "run_times": {"this_property": ["r²SCAN+rVV10 relaxation in a fixed cell, 5 runs (9 atoms, 147 k-points): from 12 s to 17 s (both of those: 3 steps) on 16 vCPUs (AMD EPYC), summing to 68 s.", "r²SCAN+rVV10 single point with band energies, 3 runs (9 atoms, bands at 35 k-points): from 19 s (36 k-points) to 20 s (32 k-points) on 4 vCPUs (AMD EPYC), summing to 59 s.", "Together these used 22 vCPU-minutes."]}}